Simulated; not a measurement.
{"formula": "Y2GaSi", "space_group": "P2_1/m", "property": "relaxed structure and formation energy", "method": {"name": "r²SCAN", "program": "dft", "known_error": "On alloys and other crystals with few anions or none in our tests, it missed measured formation enthalpies by 0.05 eV per atom and volumes by 1.5% on average. Its competing phases and elements may have used any of our builds. Put on one zero, their energies agreed within 0.13 meV per atom in nine of ten, but about one magnetic run in fifty ended in another state."}, "notes": ["A learned potential took the relaxation's first steps, and DFT finished it. No distortion of lower symmetry was looked for, except any that an order of spins or orbitals brings, so the crystal may be unstable against one.", "The hull is built from a list of measured and predicted phases of these elements, in the same method. Most of those were relaxed by a learned potential and then loosely by DFT, which in a few left the potential's cell as it was.", "In our tests the cohesive energies of 22 transition metals missed by 0.4 eV per atom on average, and a compound carries its elements' errors in proportion.", "The states at the Fermi level are averaged over about 0.1 eV.", "A label such as Y1 counts that element's sites, in the structure's order.", "The formation energy is relative to hcp Y (ferromagnetic in r²SCAN, unlike the real metal; the moments lower that metal by about 40 meV per Y atom), α-Ga and diamond Si.", "Our list of phases has no other structure of this formula, so none was compared."], "caution": "Some of these results are doubtful; see the notes after them.", "structure": {"cell": {"a": 5.782, "b": 3.947, "c": 8.392, "beta": 107.84}, "sites": [["Y", "2e", 0.2077, 0.25, 0.4277], ["Y", "2e", 0.7143, 0.25, 0.9308], ["Ga", "2e", 0.6382, 0.25, 0.2869], ["Si", "2e", 0.14, 0.25, 0.7875]], "relaxed_in": "r²SCAN", "before_relaxation": {"source": "a calculated one from the Open Quantum Materials Database", "space_group": "P2_1/m", "cell": {"a": 5.781, "b": 3.955, "c": 8.398, "beta": 107.73}, "sites": [["Y", "2e", 0.2048, 0.25, 0.4266], ["Y", "2e", 0.7153, 0.25, 0.9323], ["Ga", "2e", 0.6345, 0.25, 0.2885], ["Si", "2e", 0.1391, 0.25, 0.7888]]}}, "values": {"formation_energy_eV_per_atom": -0.858, "energy_above_hull_meV_per_atom": 0, "cohesive_energy_eV_per_atom": 4.79, "band_gap_eV": 0.0, "states_at_fermi_level_per_eV_per_atom": 0.37, "unenhanced_sommerfeld_coefficient_mJ_per_K2_per_mol_of_atoms": 0.87, "density_g_per_cm3": 5.02, "volume_Å3_per_atom": 22.79, "magnetic_order": "antiferromagnetic", "kind_of_order_is_decided_in_this_method": false, "net_moment_μB_per_formula_unit": 0.0, "dimensions_of_bonding": 3, "is_polar": false, "nearest_neighbours_Å": {"Ga–Si": 2.53, "Y–Si": 3.0}, "neighbours": {"Y1": "3 Si (2 at 3.00 and 1 at 3.16 Å), 4 Ga (2 at 3.02, 1 at 3.06 and 1 at 3.14 Å) and 6 Y (2 at 3.60, 2 at 3.74 and 2 at 3.78 Å)", "Y2": "4 Si (2 at 3.00, 1 at 3.05 and 1 at 3.17 Å), 3 Ga (2 at 3.02 and 1 at 3.15 Å) and 6 Y (2 at 3.63, 2 at 3.72 and 2 at 3.74 Å)", "Ga": "2 Si at 2.53 Å (102° apart) and 7 Y at 3.02 to 3.15 Å", "Si": "2 Ga at 2.53 Å (102° apart) and 7 Y at 3.00 to 3.17 Å"}, "shortest_distances_of_other_pairs_Å": {"Ga–Ga": 3.95, "Si–Si": 3.95}, "lowest_mixture_of_other_formulas": [{"formula": "Y4Ga3Si", "space_group": "Pmm2", "share_of_atoms": 0.5, "formation_energy_eV_per_atom": -0.809, "structure_is_from": "Alexandria"}, {"formula": "Y4GaSi3", "space_group": "Pmm2", "share_of_atoms": 0.5, "formation_energy_eV_per_atom": -0.874, "structure_is_by_analogy": true}], "energy_above_that_mixture_meV_per_atom": -16}, "notes_on_the_results": {"notes": ["The relaxed crystal is itself among the listed phases, one from OQMD.", "The magnetic order is undecided, since the lowest states are too close to rank with confidence. Only some starts reach its moments, and DFT often gives such a metal moments that the real one lacks, so this one's may not be real."]}, "run_times": {"relaxation_and_ground_state": ["The learned potential PET-MAD, first guess at the structure, which DFT may not use (8 atoms): 15 s on 4 vCPUs (Intel Xeon).", "r²SCAN single point, 11 runs (8 atoms): from 11 s (50 k-points, spin-polarised) to 68 s (528 k-points, spin-polarised) on 4 vCPUs, summing to 5.4 min.", "r²SCAN single point, 3 runs (16 atoms, spin-polarised): from 11 s (96 k-points, light settings) to 26 s (264 k-points) on 16 vCPUs (AMD EPYC), summing to 52 s.", "r²SCAN relaxation, 2 runs (spin-polarised, 5 steps): 29 s (8 atoms, 240 k-points) and 56 s (16 atoms, 264 k-points) on 16 vCPUs (AMD EPYC).", "r²SCAN relaxation (8 atoms, 240 k-points, 5 steps): 19 s on 4 vCPUs (Intel Xeon 6975P-C).", "r²SCAN single point with band energies (16 atoms, 264 k-points, bands at 204 k-points, spin-polarised): 51 s on 16 vCPUs (AMD EPYC).", "Together these used 74 vCPU-minutes."]}}